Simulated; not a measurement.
{"formula": "ZnCrSnS4", "space_group": "Imma", "property": "orbital make-up of the electronic states", "method": {"name": "r²SCAN, with Löwdin's projections of the states", "program": "our DFT code", "known_error": "In our tests on 61 crystals, our DFT code and VASP agreed within 0.05 eV on a centre and 1 point on a share nine times in ten, but another choice of orbitals often changes a share by 10 to 60% of itself, and typically moves a centre by 0.1 eV, or by 0.3 for an early metal's d and 0.7 for a metal's p."}, "notes": ["Our DFT code projects the states on free atoms' orbitals, made orthogonal by Löwdin's method, and our own script averages over energy, so counts and shares are approximate.", "A shell's centre is the mean energy of the middle 80% of its filled states, over all its element's atoms, and its marks are the means around their 10% and 90% points. Its count includes its share of the bonds, so a formally empty shell has one too.", "In our tests against measurement (in arXiv:1505.05245 and arXiv:2007.11150), r²SCAN put the d states of Zn and Cd 1.6 to 3.2 eV too high.", "Energies are from the Fermi level, and states are counted down to −17 eV. A shell may have gaps between its marks, so its centre is a mean and needn't be a level. Weight in a distant band can pull a mark far out, and the centre too.", "Densities of states are of both spins, and are converged to about 5%, except beside narrow peaks and in dips. Those at the Fermi level are averaged over about 0.1 eV, so beside a steep edge they take in its tail.", "The rest of the states lies in shells that aren't named, such as most elements' outer s, or in no orbital, as between the atoms. Most metals' empty p shells aren't projected on, so their neighbours' counts and shares take in part of that weight.", "These states are calculated without spin–orbit coupling, which would split Sn 5p.", "The remaining notes are on the crystal's structure and ground state.", "Without a U, r²SCAN can turn an insulating sulfide or selenide with moments into a metal, as r²SCAN did GaV₄S₈ in our tests, though most such metals had no gap in HSE06 either.", "r²SCAN can give a metal moments that are too large, or that the real one lacks, and can choose the wrong order."], "values": {"filled_shells": {"Zn 3d": {"electrons_per_atom": 10.0, "centre_eV": -8.19, "lower_mark_eV": -8.5, "upper_mark_eV": -7.5}, "Cr 3d": {"electrons_per_atom": 4.7, "centre_eV": -3.32, "lower_mark_eV": -6.4, "upper_mark_eV": -1.7}, "Sn 5s": {"electrons_per_atom": 1.5, "centre_eV": -7.65, "lower_mark_eV": -14.2, "upper_mark_eV": -0.5}, "Sn 5p": {"electrons_per_atom": 1.9, "centre_eV": null, "lower_mark_eV": null, "upper_mark_eV": -3.4}, "S 3p": {"electrons_per_atom": 4.8, "centre_eV": -4.41, "lower_mark_eV": -7.2, "upper_mark_eV": -2.5}}, "states_at_the_fermi_level_per_eV_per_atom": 0.4, "mean_states_per_eV_per_atom_in_ranges_from_the_fermi_level": {"−1.5 to 0 eV": 0.095, "−0.3 to 0 eV": 0.27, "0 to 0.3 eV": 0.42, "0 to 1.5 eV": 0.44}, "shares_at_the_fermi_level_percent": {"Cr 3d": 38, "S 3p": 32, "Sn 5s": 15, "Sn 5p": 2, "the rest": 12}, "states_at_the_fermi_level_per_eV_per_atom_of_its_element": {"Zn 3d": 0.005, "Cr 3d": 1.07, "Sn 5s": 0.43, "Sn 5p": 0.043, "S 3p": 0.23}}, "structure": {"cell": {"a": 7.296, "b": 7.351, "c": 10.427}, "sites": [["Zn", "4e", 0, 0.25, 0.628], ["Cr", "4c", 0.25, 0.25, 0.25], ["Sn", "4a", 0, 0, 0], ["S", "8h", 0, 0.0238, 0.2505], ["S", "8i", 0.2459, 0.25, 0.4812]], "relaxed_in": "r²SCAN", "starting_structure": "a calculated one from the Alexandria database"}, "ground_state": {"method": "r²SCAN", "program": "our DFT code", "energy_above_hull_meV_per_atom": 99, "magnetic_order": "ferromagnetic"}, "notes_on_the_results": {"notes": ["Part of Sn 5p lies far down, among the s bands, which pull its lower mark down to −14.7 eV, and can pull its centre too, which comes out at −7.58 eV, so neither is given as a value.", "Within 1.5 eV of the Fermi level the density of states, per eV and atom and averaged over about 0.1 eV, is highest (0.61) at the upper end of that range. Unaveraged, it is under 0.002, as in a gap or a very light band, from about −1.68 to −1.48 eV."]}, "run_times": {"this_property": ["Our DFT code, r²SCAN single point with density of states, 2 runs (14 atoms, 11×11×11 k-mesh for the density of states, spin-polarised): 72 s (6×6×6 k-mesh) and 80 s (9×9×9 k-mesh) on 16 vCPUs (AMD EPYC)."]}}